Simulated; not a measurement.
{"formula": "Co2RhSe4", "space_group": "P-1", "property": "altermagnetism and spin splitting", "method": {"name": "r²SCAN", "program": "dft", "known_error": "Its classing of a given order agreed with a second analysis for all 137 antiferromagnets in our tests, so it is as sure as the calculated order and structure."}, "notes": ["The remaining notes are on the crystal's structure and ground state.", "Without a U, r²SCAN can turn an insulating sulfide or selenide with moments into a metal, as r²SCAN did GaV₄S₈ in our tests, though most such metals had no gap in HSE06 either.", "r²SCAN can give a metal moments that are too large, or that the real one lacks, and can choose the wrong order."], "values": {"is_altermagnet": false, "largest_spin_moment_within_a_sphere_μB": 1.27}, "structure": {"cell": {"a": 3.82, "b": 5.992, "c": 6.03, "alpha": 66.06, "beta": 76.98, "gamma": 86.21}, "sites": [["Co", "2i", 0.3768, 0.3242, 0.4401], ["Rh", "1a", 0, 0, 0], ["Se", "2i", 0.0754, 0.4503, 0.7645], ["Se", "2i", 0.4044, 0.0279, 0.2637]], "relaxed_in": "r²SCAN", "starting_structure": "a calculated one from the Alexandria database"}, "ground_state": {"method": "r²SCAN", "program": "dft", "energy_above_hull_meV_per_atom": 42, "magnetic_order": "antiferromagnetic"}, "notes_on_the_results": {"notes": ["In the calculated order, spins are opposed in all of the Co–Co pairs at 2.77 Å and in all at 3.57 Å. The real crystal's pattern can be another.", "It isn't an altermagnet, since a translation takes one spin's atoms to the other's, which makes the two spins' bands the same at every k-point. None of the orders that were searched is one."]}}